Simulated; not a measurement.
{"formula": "Ba3SrZn8", "space_group": "P3m1", "property": "Bader charges", "method": {"name": "r²SCAN, with Bader's analysis of the density", "program": "our DFT code", "known_error": "In our tests on over 100 crystals, our DFT code's and VASP's mean charges of an element differed by 0.01 e in the median, and by about 0.3 e at most, in perchlorates, where our DFT code's match a calculation with all the electrons."}, "notes": ["Sites are numbered by element in the order of the structure's list, and are given only where an element's atoms differ by 0.05 e or more.", "A Bader charge is not an oxidation state: in a salt it's usually smaller, and in an alloy it also counts how the atoms share the space.", "Our own script averages the atoms' charges, and gives any maximum of the density on a bond between two like atoms of a non-metal or metalloid to those atoms.", "Electrons between the atoms, as in an electride, count as an atom's unless the density has a maximum there."], "values": {"mean_charges_e": {"Ba": 1.02, "Sr": 1.26, "Zn": -0.54}, "charges_of_unlike_sites_e": {"Zn1": -0.5, "Zn2": -0.51, "Zn3": -0.56, "Zn4": -0.55}, "mean_basin_volumes_Å3": {"Ba": 27.9, "Sr": 21.3, "Zn": 23.4}}, "structure": {"cell": {"a": 6.153, "c": 8.914}, "sites": [["Ba", "1a", 0, 0, 0], ["Ba", "1a", 0, 0, 0.4056], ["Ba", "1b", "1/3", "2/3", 0.4966], ["Sr", "1b", "1/3", "2/3", 0.9067], ["Zn", "1c", "2/3", "1/3", 0.4489], ["Zn", "1c", "2/3", "1/3", 0.9497], ["Zn", "3d", 0.5242, 0.4758, 0.1981], ["Zn", "3d", 0.8089, 0.1911, 0.7024]], "relaxed_in": "r²SCAN", "starting_structure": "a calculated one from the Alexandria database"}, "ground_state": {"method": "r²SCAN", "program": "our DFT code", "energy_above_hull_meV_per_atom": 52, "magnetic_order": "none"}, "run_times": {"this_property": ["Our DFT code, r²SCAN single point with Bader charges (12 atoms, 384 k-points): 92 s on 4 vCPUs (Intel Xeon)."]}}